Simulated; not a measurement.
{"formula": "Mg3ZnO4", "space_group": "P4/mmm", "property": "Raman spectrum", "method": {"name": "harmonic modes at Γ, from force constants, Born charges and Raman tensors by perturbation theory in r²SCAN, with Placzek's formula for a powder's areas at 532 nm and 300 K, off resonance", "program": "The DFT code, with our own scripts for the modes, their symmetries and their areas", "known_error": "In our tests on 40 insulators, half of 110 measured Raman lines were met within 1.4%, and nine in ten within 7%; the line of largest area was the one that is measured strongest in 8 of 10 crystals (whose spectra we took from memory), and no efficiency was set against a measured one."}, "notes": ["Strongest means of largest area. Widths aren't calculated, and a narrow line may stand taller.", "Only a few kinds of bond are examined in naming a mode's motion, so it may also stretch others.", "The remaining notes are on the crystal's structure and ground state.", "The gap in r²SCAN is typically 20 to 30% too narrow, by our tests."], "values": {"lines_allowed_by_symmetry": 4, "strongest_line_cm-1": 623, "strongest_line_percent_of_area": 51, "strongest_line_efficiency_1e-9_per_cm_per_sr": 8.5, "total_efficiency_1e-9_per_cm_per_sr": 17, "lines": [{"frequency_cm-1": 208, "symmetry": "Eg", "area_percent_of_strongest": 21, "kinetic_energy_and_motion": "Mg 71%, O 29%"}, {"frequency_cm-1": 317, "symmetry": "A1g", "area_percent_of_strongest": 54, "kinetic_energy_and_motion": "Mg 73%, O 27%"}, {"frequency_cm-1": 406, "symmetry": "Eg", "area_percent_of_strongest": 21, "kinetic_energy_and_motion": "O 71%, Mg 29%; stretches Mg–O"}, {"frequency_cm-1": 623, "symmetry": "A1g", "area_percent_of_strongest": 100, "kinetic_energy_and_motion": "O 73%, Mg 27%"}], "optical_modes_by_where_symmetry_allows_them": {"Raman": "2A1g + 2Eg", "infrared": "5A2u + 5Eu"}, "mean_electronic_permittivity": 3.4}, "structure": {"cell": {"a": 2.987, "c": 8.439}, "sites": [["Mg", "1a", 0, 0, 0], ["Mg", "2h", 0.5, 0.5, 0.2505], ["Zn", "1b", 0, 0, 0.5], ["O", "1c", 0.5, 0.5, 0], ["O", "1d", 0.5, 0.5, 0.5], ["O", "2g", 0, 0, 0.2476]], "relaxed_in": "r²SCAN", "starting_structure": "a calculated one from the Alexandria database"}, "ground_state": {"method": "r²SCAN", "program": "dft", "energy_above_hull_meV_per_atom": 24, "magnetic_order": "none"}, "notes_on_the_results": {"notes": ["In the vibration at 623 cm⁻¹, with the largest move of an atom taken as 0.1 Å, the first-order changes of length include −0.05 to +0.10 Å for Mg–O (2.09 to 2.11 Å long, and changing most at 2.09) and −0.10 to 0.00 Å for Zn–O (2.11 to 2.13 Å long).", "A separate calculation of its harmonic spectrum, by frozen waves, found no imaginary mode at its own wavevectors."]}, "run_times": {"this_property": ["r²SCAN DFPT Γ-point phonons, permittivity and Born charges with their ground state (8 atoms, 128 k-points, further k-points of its own for the field's response): 21 s on 4 vCPUs (AMD EPYC).", "r²SCAN DFPT Raman tensors and χ⁽²⁾ with their ground state (8 atoms, 72 k-points, 400-point k-mesh for the density and further k-points of its own for the field's response): 19 s on 16 vCPUs (AMD EPYC).", "Together these used 6.5 vCPU-minutes."]}}